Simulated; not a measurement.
{"material": "amorphous Si₆₅Y₂₄Al₁₁ oxide", "nominal_atomic_percent": {"Al": 3.89, "O": 64.6, "Si": 23.01, "Y": 8.5}, "how_its_cells_were_made": "The learned potential PET-MAD-S 1.6 cooled 6 melts of about 98 atoms (starting temperature 3800 to 4200 K) at 84 to 91 K/ps, with its pressure corrected to DFT's, to 45% of their starting temperature, and then to 300 K in a few ps. VASP, in r²SCAN+rVV10 without spin, then relaxed each glass's atoms and volume at 0 K. Springs kept the hot anions from pairing. So fast a quench leaves more disorder than a real glass has, and the composition may really crystallise or unmix.", "cell": "Number 4 of 6. One cell's values scatter about the glass's.", "atoms_in_the_cell": {"Al": 4, "O": 62, "Si": 22, "Y": 8}, "structure": {"method": "A learned potential's quench, last relaxed in r²SCAN+rVV10 by our DFT code.", "cubic_cell_side_angstrom": 10.868, "positions_angstrom": {"Al": [[1.73, 2.19, 5.55], [7.26, 3.86, 4.76], [1.01, 4.09, 2.41], [1.04, 3.91, 8.34]], "O": [[6.6, 4.37, 3.21], [1.84, 2.59, 1.99], [7.72, 5.71, 1.43], [0.27, 2.01, 4.64], [3.34, 2.89, 5.21], [8.37, 7.44, 6.31], [6.04, 4.45, 9.93], [4.77, 2.16, 9.6], [7.16, 8.36, 8.38], [2.15, 0.64, 6.12], [4.75, 7.17, 5.73], [2.31, 2.73, 8.62], [10.63, 8.12, 8.25], [5.38, 1.9, 3.68], [5.75, 3.61, 5.61], [6.28, 6.96, 3.34], [1.52, 8.67, 0.79], [0.28, 1.54, 0.11], [0.45, 6.61, 2.03], [5.23, 1.17, 6.27], [0.87, 5.65, 8.39], [10.73, 9.0, 2.91], [7.23, 1.08, 1.87], [7.93, 0.53, 8.69], [10.84, 8.86, 5.68], [2.15, 5.83, 5.4], [8.73, 2.31, 0.03], [7.68, 8.58, 0.04], [1.51, 0.01, 1.82], [5.75, 2.87, 1.15], [4.95, 5.68, 1.53], [10.41, 3.83, 1.27], [8.16, 5.05, 5.54], [1.8, 9.41, 7.6], [4.58, 0.5, 1.6], [10.78, 6.87, 10.5], [9.01, 6.28, 8.65], [5.52, 9.71, 9.83], [0.39, 4.51, 3.98], [9.11, 1.73, 6.4], [9.99, 9.87, 0.66], [2.88, 8.54, 4.32], [3.56, 0.31, 8.36], [8.55, 2.85, 4.07], [7.86, 10.3, 6.41], [9.26, 0.38, 4.02], [4.13, 9.59, 6.47], [5.49, 9.24, 4.26], [10.58, 3.53, 9.37], [2.52, 5.01, 2.4], [4.16, 5.3, 8.25], [7.65, 9.01, 2.72], [5.14, 8.62, 1.65], [2.62, 6.44, 0.28], [10.55, 6.01, 5.92], [6.63, 5.89, 7.77], [2.71, 1.0, 10.68], [1.05, 3.67, 6.52], [3.61, 4.02, 0.12], [5.56, 7.02, 9.91], [10.28, 10.6, 7.62], [9.27, 7.05, 3.92]], "Si": [[7.83, 6.98, 7.77], [8.82, 0.4, 7.31], [10.59, 6.65, 8.88], [5.06, 3.38, 10.63], [5.53, 5.67, 8.97], [9.57, 1.73, 4.79], [9.06, 6.3, 5.32], [6.11, 8.54, 2.92], [2.87, 10.46, 7.04], [4.25, 8.56, 5.13], [6.35, 5.71, 2.33], [10.24, 2.87, 10.76], [1.17, 7.05, 0.68], [0.42, 9.7, 1.58], [3.44, 5.29, 1.14], [0.22, 9.25, 7.22], [6.46, 8.37, 9.9], [4.87, 2.27, 5.19], [3.26, 1.65, 9.26], [0.82, 4.93, 5.46], [5.68, 1.48, 2.13], [1.62, 1.4, 1.0]], "Y": [[6.0, 10.58, 7.62], [8.19, 0.07, 0.11], [1.02, 7.53, 4.17], [4.14, 5.23, 6.13], [9.04, 7.55, 1.62], [8.83, 9.33, 4.61], [8.14, 3.34, 1.86], [3.81, 9.76, 0.56]]}}, "density": {"method": "The volume that VASP's r²SCAN+rVV10 gave after the learned potential's quench.", "known_error": "It was 4% from the measured density (root mean square) in 45 oxide glasses and dense films.", "g_per_cm3": 3.14}, "thermal_conductivity": {"method": "Calculated by the harmonic theory of Allen and Feldman, in r²SCAN+rVV10 without spin, by our plane-wave PAW DFT code. That relaxed the cell's atoms again at its volume, to 0.003 eV/Å, and found its force constants by perturbation theory, at 500 eV and Γ. They were interpolated to 4×4×4 wavevectors, with the long-ranged forces of the Born charges. A mode's diffusivity sums its couplings to the others by the heat flux, and we gave that sum's delta function a Gaussian's standard deviation of 1.4 meV, which is four spacings of the lower half of the modes. The modes have Bose–Einstein statistics, and the structure is frozen at every temperature. Anharmonicity, the long free paths of sound waves, any electrons' heat and a film's interfaces are left out.", "known_error": "It usually reads low, and it failed its check on films. For about 55 bulk oxide glasses at room temperature, it gave a median 0.8 of the measured value, and 0.65 to 1.1 for eight in ten. About a quarter of those were measured as diffusivities, which we multiplied by our own heat capacities. For 19 oxide and nitride films the median was 0.8 too, but that range was 0.5 to 1.6, and it predicted the changes between one laboratory's films no better than assuming none. In–Zn and In–Ga–Zn oxides read 0.45 to 0.75, and no oxide of Hf or Zr could be checked. Other temperatures are nearly unchecked, and the cold values can be much lower still, as Si₃N₄'s was at 100 K.", "at_300_k_w_per_m_k": 0.8, "along_x_y_and_z_at_300_k_w_per_m_k": [0.799, 0.843, 0.758], "by_temperature_w_per_m_k": {"100 K": 0.409, "150 K": 0.561, "200 K": 0.666, "250 K": 0.743, "300 K": 0.8, "400 K": 0.879, "500 K": 0.928, "600 K": 0.96}}, "dielectric_response": {"method": "Perturbation theory in r²SCAN+rVV10 by our DFT code, on a shifted 2×2×2 mesh, with the ions' part from the harmonic modes at Γ. One soft mode can dominate that part in a cell.", "known_error": "These weren't themselves checked against measurements. In 356 oxide cells both constants were a median 2% above those of a method in VASP, whose static constant erred by about 25% against measured oxides. That one was 1.6 to 1.8 times too high for five of nine films with much La or Zr, and only 0.4 to 0.6 of the four highest measured constants, those of Nb₂O₅, SrTa₂O₆, LaLuO₃ and a bismuth borate.", "electronic_dielectric_constant": 2.66, "static_dielectric_constant": 7.95, "mean_born_charges_e": {"Al": 2.85, "O": -1.79, "Si": 3.2, "Y": 3.62}}, "run_times": ["r²SCAN+rVV10 relaxation, perturbation theory with a field and Allen–Feldman sums in our DFT code (96 atoms): 429 s on 16 vCPUs (AMD EPYC)."]}